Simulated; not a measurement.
{"formula": "ZnHf4N3", "space_group": "P6_3/mmc", "property": "orbital make-up of the electronic states", "method": {"name": "r²SCAN, with Löwdin's projections of the states", "program": "our DFT code", "known_error": "In our tests on 61 crystals, our DFT code and VASP agreed within 0.05 eV on a centre and 1 point on a share nine times in ten, but another choice of orbitals often changes a share by 10 to 60% of itself, and typically moves a centre by 0.1 eV, or by 0.3 for an early metal's d and 0.7 for a metal's p."}, "notes": ["Our DFT code projects the states on free atoms' orbitals, made orthogonal by Löwdin's method, and our own script averages over energy, so counts and shares are approximate.", "A shell's centre is the mean energy of the middle 80% of its filled states, over all its element's atoms, and its marks are the means around their 10% and 90% points. Its count includes its share of the bonds, so a formally empty shell has one too.", "What a shell has below the lowest energy that is counted, as in the 2s bands of N, O and F, is left out, so its count can be short.", "In our tests against measurement (in arXiv:1505.05245 and arXiv:2007.11150), r²SCAN put the d states of Zn and Cd 1.6 to 3.2 eV too high.", "Energies are from the Fermi level, and states are counted down to −12 eV, or −17 for Zn 3d. A shell may have gaps between its marks, so its centre is a mean and needn't be a level. Weight in a distant band can pull a mark far out, and the centre too.", "Densities of states are of both spins, and are converged to about 5%, except beside narrow peaks and in dips. Those at the Fermi level are averaged over about 0.1 eV, so beside a steep edge they take in its tail.", "The rest of the states lies in shells that aren't named, such as most elements' outer s, or in no orbital, as between the atoms. Most metals' empty p shells aren't projected on, so their neighbours' counts and shares take in part of that weight.", "These states are calculated without spin–orbit coupling, which would split Hf 5d."], "values": {"filled_shells": {"Zn 3d": {"electrons_per_atom": 9.9, "centre_eV": -6.88, "lower_mark_eV": -7.1, "upper_mark_eV": -6.6}, "Hf 5d": {"electrons_per_atom": 2.7, "centre_eV": -3.6, "lower_mark_eV": -7.1, "upper_mark_eV": -0.5}, "N 2p": {"electrons_per_atom": 4.1, "centre_eV": -5.82, "lower_mark_eV": -7.5, "upper_mark_eV": -4.0}}, "states_at_the_fermi_level_per_eV_per_atom": 0.32, "mean_states_per_eV_per_atom_in_ranges_from_the_fermi_level": {"−1.5 to 0 eV": 0.4, "−0.3 to 0 eV": 0.36, "0 to 0.3 eV": 0.29, "0 to 1.5 eV": 0.34}, "shares_at_the_fermi_level_percent": {"Hf 5d": 80, "N 2p": 8, "Zn 3d": 1, "the rest": 11}, "states_at_the_fermi_level_per_eV_per_atom_of_its_element": {"Zn 3d": 0.027, "Hf 5d": 0.52, "N 2p": 0.069}}, "structure": {"cell": {"a": 3.207, "c": 24.288}, "sites": [["Zn", "2c", "1/3", "2/3", 0.25], ["Hf", "4e", 0, 0, 0.1591], ["Hf", "4f", "1/3", "2/3", 0.0555], ["N", "2a", 0, 0, 0], ["N", "4f", "1/3", "2/3", 0.6069]], "relaxed_in": "r²SCAN", "starting_structure": "a calculated one from the Open Quantum Materials Database"}, "ground_state": {"method": "r²SCAN", "program": "our DFT code", "energy_above_hull_meV_per_atom": 62, "magnetic_order": "none"}, "notes_on_the_results": {"notes": ["Within 1.5 eV of the Fermi level the density of states, per eV and atom and averaged over about 0.1 eV, is highest (0.65) at +1.10 eV. Within 1.5 eV of the Fermi level it is lowest (0.19) at +0.45 eV."]}, "run_times": {"this_property": ["Our DFT code, r²SCAN single point with density of states (16 atoms, 507 k-points, 1,728-point k-mesh for the density of states): 32 s on 16 vCPUs (AMD EPYC)."]}}